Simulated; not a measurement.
{"material": "amorphous Sr₀.₉Al₀.₁O₁.₀₅ on InP", "family": "amorphous insulators on silicon, germanium and other cubic channels", "design": {"channel": "InP", "host": "Sr", "guest": "Al", "share": 0.1, "nitrogen": 0}, "what": "one cell of amorphous Sr₀.₉Al₀.₁O₁.₀₅", "formula": "Al6Sr49O58", "method": "Quenched from the melt with the learned potential PET-MAD, which also gave the vibrations, and relaxed with its cell in r²SCAN (our DFT code). The gap with vibrations is from one snapshot, so its difference from the gap at rest is noisy. A gap is at Γ. It passes over one filled level for every 20 anions, and up to as many empty ones that are spread over fewer than ten atoms. Our DFT code is version 0.2.0, and VASP is version 6.6.1, in our patched build r10. PET-MAD gives forces in two ways, as the gradient of its energy and by a quicker direct prediction, which needn't agree with it. This cell was quenched with the gradient, and the glasses in the method's own check against measurements with the direct forces. The optical permittivity is from r²SCAN in VASP.", "check_against_measurements": {"summary": "This method failed its check, against internal photoemission from one group on 12 channels and photoemission from seven groups on silicon. Between channels, a change in the insulator's conduction edge over the channel's valence edge was 0.68 eV off (root mean square), where 0.5 was allowed and predicting no change gives 0.70. A change of insulator was 0.69 eV off for electrons, against 0.64, and 0.87 for holes, against 0.92. Without silica, both were about twice as far off as predicting no change. Against internal photoemission, the conduction edges of insulators other than silica lay 0.5 eV too low on silicon, on average, and 0.5 eV too high on germanium. Barriers for holes were 0.7 eV too high on average, and Al₂O₃'s and HfO₂'s on silicon 0.9 to 2.3 eV too high. Nine of the alloy channels weren't compared, SiGe among them. The channel's gap, which the barrier for electrons subtracts, is unchecked, as are the density, the permittivity and the bonds.", "properties": {}}, "caveats": ["By our own rule, a cell is partly crystallised if its cations' strongest Bragg peak is over half a perfect crystal's. Glassy ones have 0.15 to 0.4 of it, and some lie between.", "The hybrid's gaps of these glasses can miss those of real films by about 2 eV either way. Silica's is 9.9 eV against a measured 8.9 (Afanas'ev and Stesmans, 2000)."], "quench_ps": 13.8, "partly_crystallised": false, "density_g_cm3": 4.175, "optical_permittivity_zz": 3.232, "gap_ev": {"r2scan": 2.44, "hse06": 3.364, "dielectric_dependent_pbe0": 4.575, "dielectric_dependent_pbe0_with_vibrations": 4.556}, "cations": {"Al": {"anions_around": 4.0, "median_bond_angstrom": 1.78}, "Sr": {"anions_around": 5.265, "median_bond_angstrom": 2.514}}, "largest_force_left_ev_angstrom": 0.02, "structure_from_learned_potential": {"lattice_angstrom": [[12.91, 0.0, 0.0], [0.0, 12.91, 0.0], [0.0, 0.0, 12.91]], "sites_fractional": [["O", 0.9638, 0.1375, 0.2366], ["O", 0.2915, 0.5221, 0.8189], ["Sr", 0.8946, 0.2478, 0.8526], ["O", 0.511, 0.2736, 0.9107], ["Sr", 0.1672, 0.8932, 0.0775], ["Sr", 0.6224, 0.1004, 0.9227], ["Sr", 0.3473, 0.7613, 0.9247], ["Sr", 0.9675, 0.4942, 0.2358], ["O", 0.7866, 0.07, 0.8423], ["Sr", 0.6048, 0.9734, 0.1744], ["O", 0.663, 0.3635, 0.5128], ["Sr", 0.1985, 0.6402, 0.1908], ["Sr", 0.9862, 0.7227, 0.9678], ["O", 0.0174, 0.8144, 0.7426], ["O", 0.0389, 0.1341, 0.9088], ["Sr", 0.4458, 0.6099, 0.7399], ["Al", 0.2609, 0.3583, 0.1292], ["O", 0.0109, 0.6343, 0.1286], ["O", 0.28, 0.3218, 0.4755], ["Sr", 0.8242, 0.9829, 0.4534], ["O", 0.563, 0.4609, 0.0916], ["Sr", 0.1693, 0.5231, 0.9605], ["Sr", 0.8183, 0.2536, 0.1711], ["Sr", 0.1936, 0.2037, 0.8246], ["O", 0.8228, 0.4371, 0.8216], ["O", 0.1662, 0.0494, 0.6856], ["Sr", 0.6401, 0.6559, 0.0193], ["Sr", 0.4334, 0.512, 0.2296], ["O", 0.132, 0.3724, 0.1689], ["O", 0.3367, 0.3182, 0.2453], ["O", 0.2638, 0.031, 0.4052], ["O", 0.8058, 0.6682, 0.941], ["O", 0.2619, 0.2742, 0.02], ["Sr", 0.0874, 0.9626, 0.846], ["O", 0.4802, 0.0892, 0.1071], ["O", 0.6365, 0.787, 0.1593], ["O", 0.8895, 0.5512, 0.5874], ["O", 0.61, 0.5473, 0.2843], ["O", 0.4487, 0.0808, 0.8385], ["Sr", 0.5808, 0.5396, 0.4808], ["Sr", 0.541, 0.2641, 0.0986], ["Sr", 0.8448, 0.8989, 0.7565], ["Sr", 0.4342, 0.4575, 0.9442], ["Sr", 0.3599, 0.0977, 0.2555], ["O", 0.3247, 0.7705, 0.7363], ["O", 0.2219, 0.7637, 0.5353], ["Sr", 0.8755, 0.4897, 0.9878], ["O", 0.663, 0.7216, 0.4318], ["Sr", 0.8838, 0.0492, 0.0127], ["O", 0.1966, 0.7067, 0.0027], ["Sr", 0.0797, 0.2103, 0.0854], ["Sr", 0.8293, 0.7126, 0.5101], ["Sr", 0.6499, 0.2331, 0.3903], ["O", 0.1484, 0.5391, 0.6066], ["O", 0.473, 0.9372, 0.3112], ["O", 0.9445, 0.3353, 0.3435], ["O", 0.2625, 0.9417, 0.9166], ["Sr", 0.1365, 0.3555, 0.3558], ["Al", 0.9477, 0.1991, 0.3598], ["O", 0.994, 0.9051, 0.009], ["Sr", 0.7341, 0.1219, 0.6516], ["Sr", 0.6849, 0.3784, 0.7175], ["O", 0.1414, 0.5408, 0.3489], ["Sr", 0.2531, 0.4061, 0.6711], ["O", 0.1507, 0.8302, 0.2534], ["O", 0.8529, 0.2745, 0.6577], ["O", 0.9042, 0.6303, 0.3515], ["Sr", 0.3357, 0.9703, 0.7429], ["O", 0.3576, 0.6717, 0.2997], ["O", 0.716, 0.1114, 0.0875], ["O", 0.5309, 0.4723, 0.6644], ["Sr", 0.8283, 0.6265, 0.7658], ["Sr", 0.068, 0.8994, 0.5818], ["O", 0.9576, 0.8489, 0.434], ["O", 0.4057, 0.898, 0.5783], ["Al", 0.657, 0.4555, 0.1929], ["O", 0.8273, 0.1672, 0.4158], ["O", 0.0585, 0.1683, 0.4379], ["O", 0.4359, 0.4419, 0.4081], ["Sr", 0.979, 0.7749, 0.2589], ["Sr", 0.7487, 0.6621, 0.2599], ["Al", 0.3784, 0.3225, 0.3792], ["Sr", 0.049, 0.626, 0.48], ["Al", 0.3433, 0.7783, 0.6], ["Sr", 0.998, 0.1656, 0.6209], ["Sr", 0.3378, 0.0953, 0.999], ["O", 0.6556, 0.325, 0.2336], ["O", 0.4912, 0.6402, 0.917], ["O", 0.7809, 0.4972, 0.1568], ["Sr", 0.5253, 0.7561, 0.3059], ["Sr", 0.4741, 0.028, 0.4692], ["O", 0.4342, 0.6829, 0.5588], ["O", 0.1037, 0.3009, 0.7094], ["Sr", 0.1535, 0.6693, 0.7395], ["O", 0.3091, 0.4808, 0.0916], ["O", 0.2076, 0.0646, 0.1522], ["Sr", 0.2309, 0.1509, 0.535], ["Sr", 0.4838, 0.3184, 0.5815], ["Al", 0.4699, 0.2093, 0.7946], ["Sr", 0.297, 0.5772, 0.4575], ["O", 0.9146, 0.3014, 0.028], ["O", 0.65, 0.0052, 0.5219], ["Sr", 0.5952, 0.8221, 0.5752], ["Sr", 0.105, 0.0229, 0.3048], ["O", 0.3606, 0.2486, 0.7205], ["O", 0.0236, 0.5692, 0.8514], ["Sr", 0.9896, 0.4488, 0.71], ["Sr", 0.2923, 0.8456, 0.3714], ["Sr", 0.8431, 0.386, 0.4991], ["O", 0.4568, 0.2118, 0.4048], ["O", 0.5811, 0.2137, 0.7124], ["O", 0.7446, 0.7725, 0.6711], ["O", 0.9006, 0.0071, 0.6182]]}, "structure_after_r2scan": {"lattice_angstrom": [[13.047, 0.038, -0.039], [0.038, 12.695, -0.04], [-0.039, -0.04, 12.926]], "sites_fractional": [["O", 0.9658, 0.136, 0.2336], ["O", 0.2923, 0.5176, 0.8181], ["Sr", 0.8852, 0.2473, 0.8528], ["O", 0.4938, 0.263, 0.915], ["Sr", 0.1696, 0.8987, 0.0763], ["Sr", 0.623, 0.0864, 0.9211], ["Sr", 0.3476, 0.7676, 0.9246], ["Sr", 0.9699, 0.4955, 0.2364], ["O", 0.7862, 0.0683, 0.844], ["Sr", 0.6054, 0.9741, 0.1789], ["O", 0.6632, 0.362, 0.5134], ["Sr", 0.1989, 0.6398, 0.1896], ["Sr", 0.9885, 0.7242, 0.9709], ["O", 0.0153, 0.8104, 0.7446], ["O", 0.0344, 0.138, 0.9024], ["Sr", 0.4436, 0.6086, 0.7417], ["Al", 0.2569, 0.3611, 0.1303], ["O", 0.0123, 0.6391, 0.1319], ["O", 0.2815, 0.3247, 0.4765], ["Sr", 0.8228, 0.9812, 0.4556], ["O", 0.5662, 0.4567, 0.0902], ["Sr", 0.1719, 0.5192, 0.9592], ["Sr", 0.822, 0.2605, 0.1768], ["Sr", 0.1882, 0.2026, 0.8219], ["O", 0.8205, 0.4384, 0.8242], ["O", 0.1588, 0.0467, 0.6841], ["Sr", 0.6414, 0.655, 0.0182], ["Sr", 0.4353, 0.509, 0.2282], ["O", 0.1291, 0.3773, 0.1687], ["O", 0.3287, 0.3191, 0.248], ["O", 0.2683, 0.0361, 0.4029], ["O", 0.8078, 0.6713, 0.9431], ["O", 0.253, 0.2822, 0.0156], ["Sr", 0.0857, 0.9627, 0.8463], ["O", 0.4814, 0.0876, 0.107], ["O", 0.6389, 0.7875, 0.16], ["O", 0.8869, 0.5475, 0.5901], ["O", 0.6093, 0.5518, 0.282], ["O", 0.4605, 0.0669, 0.8336], ["Sr", 0.5777, 0.5397, 0.481], ["Sr", 0.5621, 0.2557, 0.0934], ["Sr", 0.8452, 0.8969, 0.7602], ["Sr", 0.4315, 0.453, 0.9482], ["Sr", 0.3622, 0.1019, 0.253], ["O", 0.323, 0.7715, 0.7362], ["O", 0.222, 0.7631, 0.534], ["Sr", 0.8772, 0.4906, 0.9894], ["O", 0.6633, 0.7255, 0.433], ["Sr", 0.8851, 0.0557, 0.0172], ["O", 0.1953, 0.7097, 0.9964], ["Sr", 0.0793, 0.2129, 0.0811], ["Sr", 0.8277, 0.7104, 0.5126], ["Sr", 0.6499, 0.2275, 0.3915], ["O", 0.1434, 0.5372, 0.6118], ["O", 0.4723, 0.9364, 0.3101], ["O", 0.9471, 0.3349, 0.3425], ["O", 0.2606, 0.9527, 0.9145], ["Sr", 0.1378, 0.3549, 0.355], ["Al", 0.9497, 0.1966, 0.358], ["O", 0.9969, 0.9107, 0.0105], ["Sr", 0.7331, 0.1213, 0.6542], ["Sr", 0.6882, 0.3834, 0.7102], ["O", 0.1403, 0.5444, 0.3495], ["Sr", 0.2549, 0.4045, 0.6667], ["O", 0.1528, 0.8352, 0.2529], ["O", 0.8534, 0.2753, 0.6573], ["O", 0.9039, 0.6283, 0.3542], ["Sr", 0.3332, 0.9744, 0.7401], ["O", 0.3576, 0.6708, 0.2986], ["O", 0.7133, 0.1169, 0.0886], ["O", 0.5291, 0.4715, 0.6621], ["Sr", 0.8329, 0.6272, 0.7688], ["Sr", 0.0664, 0.8966, 0.584], ["O", 0.9557, 0.8446, 0.4397], ["O", 0.4031, 0.899, 0.5769], ["Al", 0.6576, 0.456, 0.1938], ["O", 0.8293, 0.166, 0.4107], ["O", 0.0582, 0.1654, 0.4376], ["O", 0.4355, 0.4443, 0.4065], ["Sr", 0.9834, 0.7755, 0.2643], ["Sr", 0.7509, 0.6633, 0.2612], ["Al", 0.3774, 0.3236, 0.3796], ["Sr", 0.0489, 0.6263, 0.4832], ["Al", 0.3418, 0.7779, 0.5999], ["Sr", 0.9963, 0.1633, 0.6198], ["Sr", 0.3449, 0.1078, 0.9938], ["O", 0.6582, 0.3254, 0.2388], ["O", 0.4893, 0.6427, 0.9187], ["O", 0.7815, 0.4951, 0.1585], ["Sr", 0.5263, 0.7527, 0.3045], ["Sr", 0.4709, 0.0294, 0.4682], ["O", 0.4321, 0.6808, 0.5593], ["O", 0.1089, 0.298, 0.6973], ["Sr", 0.154, 0.6677, 0.746], ["O", 0.3078, 0.4842, 0.0945], ["O", 0.2107, 0.0721, 0.1492], ["Sr", 0.2291, 0.1527, 0.5386], ["Sr", 0.4854, 0.3136, 0.5824], ["Al", 0.4708, 0.2001, 0.7931], ["Sr", 0.2971, 0.5774, 0.4552], ["O", 0.912, 0.2987, 0.0285], ["O", 0.6487, 0.0117, 0.5192], ["Sr", 0.5939, 0.8249, 0.5764], ["Sr", 0.1119, 0.0272, 0.3012], ["O", 0.3605, 0.2294, 0.7146], ["O", 0.0237, 0.5647, 0.8554], ["Sr", 0.9906, 0.4449, 0.7095], ["Sr", 0.2944, 0.847, 0.3723], ["Sr", 0.8427, 0.3848, 0.4948], ["O", 0.4582, 0.2132, 0.4029], ["O", 0.584, 0.2175, 0.7188], ["O", 0.7421, 0.7726, 0.6724], ["O", 0.8957, 0.0054, 0.6208]]}, "run_times": ["r²SCAN and HSE06 on the channel's crystal in our DFT code (8 atoms): 28 s on 16 vCPUs (AMD EPYC).", "melt and quench of the insulator on the channel with PET-MAD, 10 runs (231 atoms): 539 to 2,672 s each on 16 vCPUs (AMD EPYC, Intel Xeon).", "r²SCAN relaxation of the stack in our DFT code, 10 runs (231 atoms): 239 to 479 s each on 16 vCPUs (AMD EPYC, Intel Xeon).", "melt, quench and vibrations of the glass with PET-MAD, on its energy's gradient, 6 runs (113 atoms): 4,187 to 4,256 s each on 4 vCPUs (AMD EPYC).", "r²SCAN relaxation of the glass in our DFT code, 6 runs (113 atoms): 149 to 2,155 s each on 16 vCPUs (AMD EPYC, Intel Xeon).", "levels of the glass in our DFT code, once with HSE06 and twice with dielectric-dependent PBE0, 6 runs (113 atoms): 319 to 690 s each on 16 vCPUs (AMD EPYC, Intel Xeon)."]}